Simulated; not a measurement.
{"reaction": "[Sn(OMe)2]2 → 2 Sn(OMe)2", "what": "Splitting the dimer of dimethoxotin, in the gas", "ligands": {"OMe": "methoxo"}, "about": "Each species is calculated as one uncharged molecule in vacuum, in its lowest form found, whatever its form in a real solid, liquid or vapour. Molecules are chosen to fill series, and some have never been made.", "series": ["Splitting the dimer of M(OMe)2, in the gas", "Splitting the dimer of SnZ2, in the gas"], "method": {"program": "The DFT code, in Gaussian basis sets, with all electrons and scalar relativity (X2C).", "structures": "Shapes, conformers and spins were searched with the learned potential OrbMol-v2. The lowest few of each spin were then relaxed in PBE0-D3(BJ), which also gave the harmonic vibrations. That used x2c-TZVPPall on C and H, and the energies' basis on other atoms.", "energies": "Single points on those structures, each with a search for lower electronic states, in x2c-TZVPPall (quadruple zeta from K on) with added diffuse functions, and with no counterpoise correction. Open shells are unrestricted, and so is a singlet where that lowers it. Each species has the spin that is lowest in ωB97M-V, which is the main method. ωB97M(2) is a double hybrid.", "CCSD(T)": "On restricted Hartree–Fock orbitals, in x2c-TZVPPall, plus MP2's change on going to x2c-QZVPPall with added diffuse functions. Hf to Hg instead have cc-pwCVTZ-PP and cc-pwCVQZ-PP, with core potentials. The valence is correlated, with any shells just under it, and the rest is frozen. It isn't extrapolated to a complete basis.", "thermal_terms": "An ideal gas at 1 bar, of rigid rotors with PBE0-D3(BJ)'s unscaled harmonic vibrations. The entropy of modes under about 100 cm⁻¹ is damped by Grimme's formula. Only one conformer counts, so entropies and free energies of floppy molecules are rough. All the methods share these terms, and the spin–orbit shift.", "charges_and_bond_orders": "Intrinsic charges and spin populations come from the DFT code's own form of intrinsic atomic orbitals, and bond orders are Wiberg–Mayer indices in similar orbitals.", "spin_orbit_coupling": "Its shift is that of self-consistent two-component PBE0, in a triple-zeta basis with spin–orbit core potentials on heavy atoms. A light degenerate radical has its first-order lowering instead, and a free F, Cl or Br atom has its hydride's shift plus that lowering (an atom's from the DFT code's built-in PBE atom)."}, "check_against_measurements": "This reaction counts as unchecked, as the check had too few cases like it. On 20 measured enthalpies of splitting dimers (halides of Li, Na, K, Al, Ga, In, Sn and Fe, and Al2Me6), ωB97M-V is off by a mean of 5 kJ/mol (3.1%), and passes the marks that were set beforehand.", "check_of_the_search": "Of 139 random reactions that were searched again, with 2.5 times the effort and other random starts, 0 of 263 species and 2 of 32 saddles came out over 4 kJ/mol lower. The largest fall in a barrier was 41 kJ/mol (13%). The reaction enthalpies moved by a mean of 0.1 kJ/mol (0.04%). That leaves out 1 whose repeat hadn't ended.", "products_less_reactants": {"enthalpy_at_298_K_kJ_per_mol": {"ωB97M-V": 172.9, "PBE0-D3(BJ)": 159.5, "r²SCAN-D4": 163.2, "ωB97M(2)": 167.8, "CCSD(T)": 171.6}, "agreement": "The 5 values agree on its sign. They span 13 kJ/mol, or 8% of ωB97M-V's.", "its_parts_kJ_per_mol": {"ωB97M-V electronic energy": 178.3, "spin–orbit shift": -0.4, "PBE0-D3(BJ) zero-point energy": -4.0, "heating to 298 K": -0.9}, "PBE0-D3(BJ)_entropy_at_298_K_J_per_mol_K": 191, "ωB97M-V_Gibbs_energy_at_1_bar_kJ_per_mol": {"298 K": 116, "500 K": 75, "700 K": 35}, "D3(BJ)_dispersion's_part_of_PBE0's_value_kJ_per_mol": 23.9}, "ceilings_on_the_rate": {"method": "A rough ceiling, as no path was searched: the equilibrium constant, times the rate at which the two products would rejoin if every collision of hard spheres 5 Å across did so, and at most kT/h. A barrier to rejoining, a change of spin or the need to line up makes the real rate lower, perhaps by powers of ten. It's the forward rate alone, in the high-pressure limit, so a small molecule at a reactor's pressure can be far slower, and a surface far faster. The rates aren't checked against measurements, and an error of 10 kJ/mol changes one 8-fold at 300 °C. The methods share their entropies, whose error can be tenfold too, and isn't in the spread.", "200 °C": {"log10_of_the_rate_per_s": {"ωB97M-V": 0.4, "PBE0-D3(BJ)": 1.9, "r²SCAN-D4": 1.5, "ωB97M(2)": 1.0, "CCSD(T)": 0.6}, "spread_across_methods_in_powers_of_ten": 1.5, "in_ωB97M-V": {"set_by": "the products' parting", "ΔH_kJ_per_mol": 170, "log10_of_the_prefactor_of_exp(−ΔH/RT)_per_s": 19.2}}, "300 °C": {"log10_of_the_rate_per_s": {"ωB97M-V": 3.8, "PBE0-D3(BJ)": 5.0, "r²SCAN-D4": 4.6, "ωB97M(2)": 4.2, "CCSD(T)": 3.9}, "spread_across_methods_in_powers_of_ten": 1.2, "in_ωB97M-V": {"set_by": "the products' parting", "ΔH_kJ_per_mol": 168, "log10_of_the_prefactor_of_exp(−ΔH/RT)_per_s": 19.1}}, "400 °C": {"log10_of_the_rate_per_s": {"ωB97M-V": 6.1, "PBE0-D3(BJ)": 7.1, "r²SCAN-D4": 6.8, "ωB97M(2)": 6.5, "CCSD(T)": 6.2}, "spread_across_methods_in_powers_of_ten": 1.0, "in_ωB97M-V": {"set_by": "the products' parting", "ΔH_kJ_per_mol": 167, "log10_of_the_prefactor_of_exp(−ΔH/RT)_per_s": 19.0}}}, "species": [{"species": "[Sn(OMe)2]2", "name": "dimethoxotin dimer", "formula": "C4H12O4Sn2", "spin": "singlet", "starts_relaxed": {"by the learned potential": 64, "by DFT, until clearly higher": 4}, "in_PBE0-D3(BJ)": {"bonds_to_the_centre": [{"ligand": "OMe", "count": 2, "distances_Å": {"Sn–O": 1.99}, "bond_order": 0.78, "relaxed_force_constant_N_per_m": 263, "ligand's_intrinsic_charge_e": -0.51}, {"ligand": "OMe", "count": 2, "binds": "bridging", "distances_Å": {"Sn–O": [2.159, 2.179]}, "sum_of_those_bonds'_orders": 0.92, "ligand's_intrinsic_charge_e": -0.44}], "angles_degrees": {"O–Sn–O": [72, 92, 96]}, "distance_between_the_centres_Å": 3.5, "bond_order_between_the_centres": 0.05, "centre's_charge_e": {"intrinsic": 0.95, "Bader": 1.38}, "dipole_moment_D": 0.02, "highest_filled_level_eV": -6.74, "orbital_gap_eV": 5.22, "zero_point_energy_kJ_per_mol": 436.8, "entropy_at_298_K_J_per_mol_K": 562, "strongest_harmonic_infrared_bands_[cm⁻¹,km/mol]": [[441, 312], [1086, 394], [1122, 362], [2979, 155], [3011, 149]], "atoms_Å": "Sn 0.000 0.000 0.000; C -1.093 2.776 0.562; O -0.072 1.841 0.752; H -0.802 3.725 1.023; H -2.040 2.463 1.023; H -1.291 2.968 -0.500; C -2.513 -0.249 1.903; O -2.068 -0.381 0.569; H -1.861 0.428 2.463; H -3.527 0.164 1.933; H -2.527 -1.222 2.401; Sn -3.305 0.040 -1.150; C -2.213 -2.733 -1.732; O -3.239 -1.799 -1.906; H -2.544 -3.706 -2.110; H -1.303 -2.459 -2.284; H -1.936 -2.861 -0.678; C -0.793 0.288 -3.054; O -1.236 0.418 -1.719; H -1.461 -0.367 -3.622; H 0.210 -0.150 -3.087; H -0.755 1.266 -3.542"}}, {"species": "Sn(OMe)2", "name": "dimethoxotin", "formula": "C2H6O2Sn", "spin": "singlet", "spins_tried": ["singlet", "triplet"], "starts_relaxed": {"by the learned potential": 38, "by DFT, until clearly higher": 3}, "in_PBE0-D3(BJ)": {"bonds_to_the_centre": [{"ligand": "OMe", "count": 1, "distances_Å": {"Sn–O": 1.964}, "bond_order": 0.88, "relaxed_force_constant_N_per_m": 308, "ligand's_intrinsic_charge_e": -0.47}, {"ligand": "OMe", "count": 1, "distances_Å": {"Sn–O": 1.986}, "bond_order": 0.81, "relaxed_force_constant_N_per_m": 283, "ligand's_intrinsic_charge_e": -0.49}], "angles_degrees": {"O–Sn–O": [95]}, "centre's_charge_e": {"intrinsic": 0.96, "Bader": 1.31}, "dipole_moment_D": 1.76, "highest_filled_level_eV": -7.3, "orbital_gap_eV": 5.33, "zero_point_energy_kJ_per_mol": 216.4, "entropy_at_298_K_J_per_mol_K": 377, "strongest_harmonic_infrared_bands_[cm⁻¹,km/mol]": [[516, 114], [1107, 282], [1124, 176], [2974, 115], [3011, 98]], "atoms_Å": "Sn 0.000 0.000 0.000; C 1.277 2.734 -0.376; O 0.556 1.649 -0.910; H 1.536 2.589 0.677; H 0.683 3.649 -0.466; H 2.201 2.876 -0.945; C 0.763 -0.305 2.898; O 0.801 0.494 1.749; H 0.232 -1.257 2.752; H 1.780 -0.544 3.227; H 0.264 0.228 3.714"}}], "notes_on_the_results": {"remarks": ["The dimer is bridged by 2 OMe."]}, "run_times": ["search over shapes, conformers and spins, with the learned potential OrbMol-v2, 2 runs (11 to 22 atoms): 59 to 319 s each on 4 vCPUs (AMD EPYC).", "PBE0-D3(BJ) relaxations and vibrations, in the DFT code (22 atoms): 814 s on 16 vCPUs (Intel Xeon).", "single points in four functionals, with PBE0's charges and bond orders, in the DFT code (22 atoms): 182 s on 16 vCPUs (AMD EPYC).", "PBE0-D3(BJ) relaxations and vibrations, in the DFT code (11 atoms): 373 s on 4 vCPUs (AMD EPYC).", "single points in four functionals, with PBE0's charges and bond orders, in the DFT code (11 atoms): 106 s on 4 vCPUs (AMD EPYC).", "PBE0 single points without and with spin–orbit coupling, in the DFT code (22 atoms): 26 s on 8 vCPUs (AMD EPYC).", "CCSD(T) in a triple-zeta basis, and MP2 in a quadruple-zeta one, in the DFT code (22 atoms): 33 s on one H200.", "PBE0 single points without and with spin–orbit coupling, in the DFT code (11 atoms): 11 s on 4 vCPUs (AMD EPYC).", "CCSD(T) in a triple-zeta basis, and MP2 in a quadruple-zeta one, in the DFT code (11 atoms): 51 s on 16 vCPUs (AMD EPYC)."]}